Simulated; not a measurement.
{"formula": "Yb2AlSi2", "space_group": "P4/mbm", "property": "phonon spectrum", "method": {"name": "harmonic phonons by finite displacements in r²SCAN", "program": "The DFT code for the forces and phonopy 4.13 for the interpolation, with our own scripts for the force constants and sums", "known_error": "In our tests on crystals that r²SCAN makes metals without moments, the entropy at 298 K was typically 2% from the measured one and at worst 13% too low (13 crystals), the highest optical frequency at Γ, without any longitudinal shift, typically 4% and at worst 14% (14), and the zone's boundary wasn't tested."}, "notes": ["The force constants are from frozen waves at 7 distinct wavevectors, on a superlattice that is at least 16 Å across.", "The electrons are smeared by 0.15 eV, which weakens any anomaly that comes from the Fermi surface.", "The sums over the modes are given whether or not the crystal survives to each temperature, and leave out anharmonicity, thermal expansion and the electrons' part.", "The k-points can move a metal's low modes far: in our tests a denser mesh raised one by half in one metal, and made a large imaginary one real in another.", "An instability that the Fermi surface causes between the calculated wavevectors could be missed, as could a weak one to a uniform strain.", "The Debye temperature is that of a Debye spectrum with the same mean frequency, and can lie far from the usual one, which rests on the sound waves.", "The dispersion's lines are in the reciprocal axes of the conventional cell, and run from Γ up to the wave that doubles the primitive cell. A point with * is interpolated, which is least sure for the lowest branches, and can make a real mode imaginary.", "The values leave out spin–orbit coupling.", "The remaining notes are on the crystal's structure and ground state.", "r²SCAN binds trivalent Yb too weakly, by about 0.6 eV for each Yb atom beyond its usual error, and divalent YbCl₂ by 0.4, in our tests against measurement. It also puts Yb's filled 4f levels too high, which narrows the gap of a compound of divalent Yb or closes it."], "caution": "The crystal's structure or ground state is in some doubt; see the notes after the results.", "structure": {"cell": {"a": 6.786, "c": 4.332}, "sites": [["Yb", "4g", 0.1756, 0.6756, 0], ["Al", "2b", 0, 0, 0.5], ["Si", "4h", 0.3766, 0.8766, 0.5]], "relaxed_in": "r²SCAN", "starting_structure": "a measured one from the Crystallography Open Database"}, "values": {"has_imaginary_modes": false, "highest_frequency_cm-1": 407, "optical_frequencies_at_gamma_cm-1": [64, 90, 103, 103, 105, 105, 112, 113, 132, 160, 160, 179, 179, 206, 206, 251, 254, 254, 259, 259, 260, 264, 273, 274, 274, 394, 405], "frequencies_at_zone_boundary_cm-1": {"X": [62, 62, 72, 72, 85, 85, 96, 96, 109, 109, 119, 119, 160, 160, 192, 192, 196, 196, 236, 236, 257, 257, 263, 263, 269, 269, 284, 284, 400, 400], "M": [67, 67, 83, 83, 87, 87, 95, 95, 98, 98, 121, 121, 160, 160, 181, 181, 225, 225, 234, 234, 239, 239, 255, 255, 271, 271, 292, 292, 400, 400], "Z": [77, 85, 87, 87, 93, 93, 103, 109, 109, 111, 114, 114, 166, 166, 171, 182, 208, 208, 246, 262, 262, 266, 273, 273, 276, 276, 276, 276, 389, 407], "A": [77, 77, 87, 87, 89, 89, 103, 103, 104, 104, 110, 110, 178, 178, 183, 183, 211, 211, 241, 241, 246, 246, 273, 273, 282, 282, 290, 290, 398, 398], "R": [80, 80, 83, 83, 96, 96, 100, 100, 104, 104, 115, 115, 177, 177, 189, 189, 204, 204, 235, 235, 262, 262, 274, 274, 280, 280, 283, 283, 401, 401]}, "dispersion_cm-1": {"(ζ, 0, 0)": {"ζ = 0": [0, 0, 0, 64, 90, 103, 103, 105, 105, 112, 113, 132, 160, 160, 179, 179, 206, 206, 251, 254, 254, 259, 259, 260, 264, 273, 274, 274, 394, 405], "ζ = 1/4*": [37, 39, 50, 68, 90, 94, 100, 103, 104, 112, 114, 128, 160, 160, 182, 183, 201, 207, 241, 245, 257, 258, 261, 262, 265, 272, 276, 283, 396, 404], "ζ = 1/2": [62, 62, 72, 72, 85, 85, 96, 96, 109, 109, 119, 119, 160, 160, 192, 192, 196, 196, 236, 236, 257, 257, 263, 263, 269, 269, 284, 284, 400, 400]}, "(ζ, ζ, 0)": {"ζ = 0": [0, 0, 0, 64, 90, 103, 103, 105, 105, 112, 113, 132, 160, 160, 179, 179, 206, 206, 251, 254, 254, 259, 259, 260, 264, 273, 274, 274, 394, 405], "ζ = 1/4*": [42, 54, 68, 72, 89, 94, 94, 101, 103, 111, 115, 126, 160, 160, 177, 190, 197, 220, 238, 243, 244, 256, 258, 264, 267, 272, 279, 289, 397, 403], "ζ = 1/2": [67, 67, 83, 83, 87, 87, 95, 95, 98, 98, 121, 121, 160, 160, 181, 181, 225, 225, 234, 234, 239, 239, 255, 255, 271, 271, 292, 292, 400, 400]}, "(0, 0, ζ)": {"ζ = 0": [0, 0, 0, 64, 90, 103, 103, 105, 105, 112, 113, 132, 160, 160, 179, 179, 206, 206, 251, 254, 254, 259, 259, 260, 264, 273, 274, 274, 394, 405], "ζ = 1/4*": [60, 60, 70, 78, 88, 96, 96, 107, 107, 108, 113, 122, 165, 172, 173, 173, 207, 207, 248, 259, 259, 265, 267, 267, 271, 272, 272, 273, 392, 406], "ζ = 1/2": [77, 85, 87, 87, 93, 93, 103, 109, 109, 111, 114, 114, 166, 166, 171, 182, 208, 208, 246, 262, 262, 266, 273, 273, 276, 276, 276, 276, 389, 407]}}, "density_of_states": {"bin_width_cm-1": 25, "percent_of_modes": [0, 1, 6, 17, 16, 0, 6, 8, 5, 7, 17, 9, 0, 0, 0, 3, 3]}, "mean_frequency_cm-1": 189, "mean_frequency_by_element_cm-1": {"Yb": 99, "Al": 206, "Si": 270}, "debye_temperature_of_the_mean_frequency_K": 363, "widest_gap_cm-1": 97, "branch_groups": [{"branches": 12, "range_cm-1": [0, 132], "kinetic_energy_percent": {"Yb": 96}}, {"branches": 16, "range_cm-1": [160, 292], "kinetic_energy_percent": {"Si": 60, "Al": 37}}, {"branches": 2, "range_cm-1": [389, 407], "kinetic_energy_percent": {"Si": 99}}], "zero_point_energy_meV_per_atom": 35.2, "vibrational_free_energy_meV_per_atom": {"50 K": 35, "100 K": 31, "200 K": 14, "298 K": -14, "600 K": -142, "1000 K": -371}, "vibrational_entropy_J_per_K_mol_atoms": {"50 K": 3.2, "100 K": 10.4, "200 K": 22.9, "298 K": 31.7, "600 K": 48.4, "1000 K": 60.9}, "isochoric_heat_capacity_J_per_K_mol_atoms": {"50 K": 6.7, "100 K": 14.4, "200 K": 21.0, "298 K": 23.0, "600 K": 24.4, "1000 K": 24.8}, "isochoric_specific_heat_at_298_K_J_per_g_K": 0.268, "mean_on_site_force_constant_N_per_m": {"Yb": 113, "Al": 71, "Si": 129}, "rms_displacement_along_one_axis_at_298_K_Å": {"Yb": 0.075, "Al": 0.093, "Si": 0.077}, "rms_displacement_along_one_axis_at_0_K_Å": {"Yb": 0.033, "Al": 0.057, "Si": 0.05}, "rms_displacement_by_axis_at_298_K_Å": {"Yb": {"c": 0.072, "perpendicular to c": 0.077}, "Al": {"c": 0.107, "perpendicular to c": 0.085}, "Si": {"c": 0.076, "perpendicular to c": 0.077}}}, "ground_state": {"method": "r²SCAN", "program": "dft", "energy_above_hull_meV_per_atom": 0, "magnetic_order": "none"}, "notes_on_the_results": {"notes": ["The zone's boundary is listed only where a wave doubles the cell. The softest mode there has 92% of its kinetic energy on Yb, and moves the atoms mostly perpendicular to c. Yb moves furthest.", "The remaining notes are on the crystal's structure and ground state.", "Learned potentials relaxed some other structures of this formula and put them higher, and DFT didn't calculate them, so one may still be lower.", "Spin–orbit coupling takes the ground state's density of states at the Fermi level from 0.92 to 2.98 per eV per atom. So large a change may come from a sharp peak, and is then unreliable."]}, "run_times": {"this_property": ["r²SCAN single point (10 atoms, 432 k-points): 25 s on 4 vCPUs (Intel Xeon).", "r²SCAN single point, 33 runs: from 28 s (10 atoms, 432 k-points) to 6.6 min (40 atoms, 108 k-points) on 16 vCPUs, summing to 58 min.", "phonopy, phonon spectrum and thermal properties from given force constants (10 atoms): 2 s on 4 vCPUs (AMD EPYC).", "phonopy, phonon density of states from given force constants (10 atoms): 2 s on 4 vCPUs (AMD EPYC).", "phonopy, phonon dispersion from given force constants (10 atoms): 2 s on 4 vCPUs (AMD EPYC).", "Together these used 15 vCPU-hours."]}}